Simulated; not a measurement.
{"formula": "TaCoNiGa", "space_group": "F-43m", "property": "orbital make-up of the electronic states", "method": {"name": "r²SCAN, with Löwdin's projections of the states", "program": "our DFT code", "known_error": "In our tests on 61 crystals, our DFT code and VASP agreed within 0.05 eV on a centre and 1 point on a share nine times in ten, but another choice of orbitals often changes a share by 10 to 60% of itself, and typically moves a centre by 0.1 eV, or by 0.3 for an early metal's d and 0.7 for a metal's p."}, "notes": ["Our DFT code projects the states on free atoms' orbitals, made orthogonal by Löwdin's method, and our own script averages over energy, so counts and shares are approximate.", "A shell's centre is the mean energy of the middle 80% of its filled states, over all its element's atoms, and its marks are the means around their 10% and 90% points. Its count includes its share of the bonds, so a formally empty shell has one too.", "Energies are from the Fermi level, and states are counted down to −12 eV, or −17 for Ta 5d, Ga 4s and Ga 4p. A shell may have gaps between its marks, so its centre is a mean and needn't be a level. Weight in a distant band can pull a mark far out, and the centre too.", "Densities of states are of both spins, and are converged to about 5%, except beside narrow peaks and in dips. Those at the Fermi level are averaged over about 0.1 eV, so beside a steep edge they take in its tail.", "The rest of the states lies in shells that aren't named, such as most elements' outer s, or in no orbital, as between the atoms. Most metals' empty p shells aren't projected on, so their neighbours' counts and shares take in part of that weight.", "These states are calculated without spin–orbit coupling, which would split Ta 5d.", "The remaining notes are on the crystal's structure and ground state.", "r²SCAN puts the magnetic metals Cr, Fe and Co too low in energy beside many of their compounds, so one that has been made can seem unstable, most of all where that element is among its competing phases.", "r²SCAN can give a metal moments that are too large, or that the real one lacks, and can choose the wrong order."], "caution": "The crystal's structure or ground state is in some doubt; see the notes after the results.", "structure": {"cell": {"a": 5.933}, "sites": [["Ta", "4a", 0, 0, 0], ["Co", "4c", 0.25, 0.25, 0.25], ["Ni", "4d", 0.75, 0.75, 0.75], ["Ga", "4b", 0.5, 0.5, 0.5]], "relaxed_in": "r²SCAN", "starting_structure": "a calculated one from the Open Quantum Materials Database"}, "values": {"filled_shells": {"Ta 5d": {"electrons_per_atom": 4.1, "centre_eV": -3.45, "lower_mark_eV": -6.4, "upper_mark_eV": -1.0}, "Co 3d": {"electrons_per_atom": 7.8, "centre_eV": -2.75, "lower_mark_eV": -4.5, "upper_mark_eV": -1.3}, "Ni 3d": {"electrons_per_atom": 8.8, "centre_eV": -2.69, "lower_mark_eV": -4.2, "upper_mark_eV": -1.2}, "Ga 4s": {"electrons_per_atom": 1.1, "centre_eV": -8.28, "lower_mark_eV": -9.9, "upper_mark_eV": -4.3}, "Ga 4p": {"electrons_per_atom": 2.7, "centre_eV": -4.23, "lower_mark_eV": -6.9, "upper_mark_eV": -1.4}}, "states_at_the_fermi_level_per_eV_per_atom": 0.44, "mean_states_per_eV_per_atom_in_ranges_from_the_fermi_level": {"−1.5 to 0 eV": 0.52, "−0.3 to 0 eV": 0.46, "0 to 0.3 eV": 0.63, "0 to 1.5 eV": 0.6}, "shares_at_the_fermi_level_percent": {"Ni 3d": 34, "Ta 5d": 29, "Co 3d": 27, "Ga 4p": 6, "Ga 4s": 1, "the rest": 5}, "states_at_the_fermi_level_per_eV_per_atom_of_its_element": {"Ta 5d": 0.51, "Co 3d": 0.47, "Ni 3d": 0.6, "Ga 4s": 0.009, "Ga 4p": 0.11}}, "ground_state": {"method": "r²SCAN", "program": "our DFT code", "energy_above_hull_meV_per_atom": 69, "magnetic_order": "antiferromagnetic"}, "notes_on_the_results": {"notes": ["Within 1.5 eV of the Fermi level the density of states, per eV and atom and averaged over about 0.1 eV, is highest (1.10) at −1.10 eV. It stays above half of that from −1.23 to −0.73 eV. Within 1.5 eV of the Fermi level it is lowest (0.16) at −1.40 eV.", "The remaining notes are on the crystal's structure and ground state.", "In its magnetic order, a distortion strains the crystal by up to 0.5% and shifts atoms by up to 0.03 Å, which is averaged out in the structure that is given."]}, "run_times": {"this_property": ["Our DFT code, r²SCAN single point with density of states (8 atoms, 10×10×10 k-mesh, 18×18×18 k-mesh for the density of states, spin-polarised): 62 s on 16 vCPUs (AMD EPYC)."]}}